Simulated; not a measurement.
{"formula": "SrZnPF", "space_group": "P4/nmm", "property": "point defect", "of": {"defect": "Sr on Zn's site"}, "method": {"name": "HSE06 supercell at one k-point, with the atoms held where r²SCAN left them after a search in PBEsol, and corrected for its size", "program": "VASP 6.6.1, with our DFT code for the band gap and the permittivities, and pydefect 0.10.1 for the correction"}, "notes": ["Charges from +2 to −2 were calculated, in a supercell of 64 atoms whose images lie 11.4 Å apart. There, at one mean-value k-point, away from Γ, VASP relaxed 15 defect structures with PBEsol, and then, with r²SCAN, the best at each charge that the defect held. A relaxation stops, often at its first step in the second functional, once it is predicted to gain under 4 meV more in the first or 8 meV in the second, and that gain is counted. One that runs out of steps may have up to 50 meV left. The size correction (after Kumagai and Oba) uses a static permittivity of 12.1 to 16.5 by axis.", "VASP then ran HSE06 on one of the defect's structures and on the perfect cell, with the atoms held. Those are the states that were stable in r²SCAN or might become so, and the hybrid hasn't tested any other charge. The valence-band top is the perfect cell's highest level, moved by r²SCAN's step from its k-point to the true top, and the gap of 1.7 eV is HSE06's by our DFT code.", "An electron that might trap itself beside it wasn't sought. Only the nearest neighbours are listed, so longer bonds may be left out.", "The remaining notes are on the crystal's structure and ground state.", "The gap in r²SCAN is typically 20 to 30% too narrow, by our tests."], "structure": {"origin_choice": 2, "cell": {"a": 4.013, "c": 9.014}, "sites": [["Sr", "2c", 0.25, 0.25, 0.3412], ["Zn", "2a", 0.75, 0.25, 0], ["P", "2c", 0.25, 0.25, 0.8392], ["F", "2b", 0.75, 0.25, 0.5]], "relaxed_in": "r²SCAN", "starting_structure": "a measured one from the Crystallography Open Database"}, "values": {"host_band_gap_eV": 1.71, "stable_charges": [0], "transition_levels": []}, "ground_state": {"method": "r²SCAN", "program": "our DFT code", "energy_above_hull_meV_per_atom": 0, "magnetic_order": "none"}, "notes_on_the_results": {"notes": ["The defect is neutral at every Fermi level, with no level found in the gap. No positive state was found to be stable in the gap. No negative state was found to be stable in the gap.", "Counting from the valence-band top, the study from r²SCAN's energies, in the same gap, has no level in the gap.", "At a charge of 0, it has 4 P at 2.72 Å and 4 Zn at 2.97 Å, where Zn had 4 P at 2.48 Å and 4 Zn at 2.84 Å."], "on_the_method": {"known_error": "This sort of defect wasn't checked systematically, but donors' levels deeper than 0.1 eV were 0.3 eV from measured ones on average, and anion vacancies' 0.5 eV."}}, "run_times": {"this_property": ["Our DFT code, r²SCAN single point (8 atoms, 64 k-points): 5 s on 4 vCPUs (AMD EPYC).", "Our DFT code, HSE06 single point (8 atoms, 147 k-points): 21 s on 16 vCPUs (AMD EPYC).", "Our DFT code, r²SCAN single point with band energies (8 atoms, 128 k-points, bands at 4 k-points): 7 s on 4 vCPUs (AMD EPYC).", "Our DFT code, r²SCAN DFPT Γ-point phonons, permittivity and Born charges with their ground state (8 atoms, 144 k-points, 1,152-point k-mesh for the density and further k-points of its own for the field's response): 47 s on 16 vCPUs (AMD EPYC).", "pydefect, finite-size charge corrections, 12 runs: 2 to 4 s each on 4 vCPUs, summing to 32 s.", "Its runs, timed or not, include those on the perfect crystal, and the semilocal search for the defect's structures."]}}